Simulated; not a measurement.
{"formula": "CsSrF3", "space_group": "Pm-3m", "property": "surface energy and band edges", "of": {"face": "(2 1 0)", "termination": "half a plane of CsF, with SrF2 at 1.07 Å beneath it as cut"}, "method": {"name": "r²SCAN on a slab, with HSE06 for the band edges that are marked so", "program": "dft", "known_error": "In our tests on ten faces, ionisation energies were on average 0.4 eV off in HSE06 and 0.8 in r²SCAN, and up to 1.1 and 1.7 too low (MgO), and seven faces' affinities 0.3 and 0.4 eV off on average, and up to 0.9 and 1.2; the surface energy is untested."}, "notes": ["The band edges are the crystal's own, and leave out the face's states in the gap.", "The cut leaves half of one plane on each side, and a face that ends in a whole plane can have very different values.", "The cut breaks 19.7 Cs–F (3.37 Å) and 5.9 Sr–F (2.38 Å) bonds per nm², for the two new faces together.", "The slab is bare and stoichiometric. A learned potential (PET-OMat) chose its cut and starting positions, from which r²SCAN relaxed it, with its middle held. A reconstruction may have been missed.", "The remaining notes are on the crystal's structure and ground state.", "The gap of a halide in r²SCAN is typically 25 to 35% too narrow, by our tests."], "caution": "Some of these results are doubtful; see the notes after them.", "structure": {"cell": {"a": 4.763}, "sites": [["Cs", "1a", 0, 0, 0], ["Sr", "1b", 0.5, 0.5, 0.5], ["F", "3c", 0, 0.5, 0.5]], "relaxed_in": "r²SCAN", "starting_structure": "a calculated one from the Materials Project", "slab": {"atoms": 90, "thickness_A": 19.2, "surface_cell": {"a": 9.53, "b": 10.65, "gamma": 90.0}}}, "values": {"surface_energy_J_per_m2": 0.51, "ionisation_energy_eV": 6.88, "electron_affinity_eV": -0.3, "ionisation_energy_hse06_eV": 7.93, "electron_affinity_hse06_eV": -0.46, "filled_surface_states_above_valence_top_eV": 0.54, "tensile_surface_stress_averaged_over_directions_N_per_m": 0.3, "outer_atoms_move_out_from_slab_middle_A": {"Cs": -0.36, "F": -0.46}}, "ground_state": {"method": "r²SCAN", "program": "dft", "energy_above_hull_meV_per_atom": 18, "magnetic_order": "none"}, "notes_on_the_results": {"notes": ["The slab's lowest empty level lies 0.9 eV below the crystal's conduction band. It isn't counted as a state of the face, since it is bound by under 0.7 eV, if at all, and so probably spreads into the vacuum.", "The gap is wider than any in our tests, so the band edges may be off by more than in those.", "Another cut of this face gives 0.5 J/m², as the mean of its two sides.", "Another cut of this face, which the learned potential puts about as low or lower, wasn't calculated to the end or failed a check."]}, "run_times": {"this_property": ["The learned potential PET-OMat, first guess at the structure, which DFT may not use (5 atoms): 10 s on 4 vCPUs (AMD EPYC).", "The learned potential PET-OMat, screening and relaxations of candidate slabs, 3 runs (at most 128 atoms): from 65 s (1 face) to 3.4 min (7 faces) on 16 vCPUs (AMD EPYC), summing to 6.7 min.", "r²SCAN single point, 16 runs: from 4 s (5 atoms, 150 k-points) to 79 s (30 atoms, 10 k-points, cell with vacuum) on 4 vCPUs, summing to 7.1 min.", "r²SCAN single point, 9 runs (cell with vacuum): from 18 s (30 atoms, 10 k-points) to 73 s (90 atoms, 6 k-points) on 16 vCPUs (AMD EPYC), summing to 4.6 min.", "r²SCAN relaxation in a fixed cell (15 atoms, 16 k-points, cell with vacuum, 5 steps): 31 s on 4 vCPUs (Intel Xeon).", "r²SCAN relaxation in a fixed cell, 11 runs (cell with vacuum): from 12 s (25 atoms, 16 k-points, 4 steps) to 93 s (90 atoms, 4 k-points, 9 steps) on 16 vCPUs (AMD EPYC), summing to 6.8 min.", "r²SCAN single point with band energies, 6 runs (cell with vacuum): from 16 s (25 atoms, 25 k-points, bands at 17 k-points) to 2.2 min (90 atoms, 6 k-points, bands at 12 k-points) on 16 vCPUs (AMD EPYC), summing to 6.4 min.", "r²SCAN single point with band energies (5 atoms, 54 k-points, bands at 1 k-point): 4 s on 4 vCPUs (AMD EPYC).", "HSE06 single point with band energies (5 atoms, 54 k-points, bands at 1 k-point): 6 s on 16 vCPUs (AMD EPYC).", "HSE06 single point, 5 runs (cell with vacuum): from 17 s (15 atoms, 9 k-points) to 2.1 min (60 atoms, 4 k-points) on 16 vCPUs (AMD EPYC), summing to 4.5 min.", "Together these used 8.3 vCPU-hours.", "These runs were for 6 cuts of its faces together."]}}